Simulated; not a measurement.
{"molecule": "Mo(PH3)", "what": "The cross section and rate for the ionisation of (phosphine)molybdenum by electrons, with its polarisability, in the gas", "formula": "H3MoP", "ligands": {"PH3": "phosphine"}, "about": "Each species is calculated as one molecule in vacuum, in its lowest form found. Molecules are chosen to fill series, and some have never been made.", "series": ["The ions of M(PH3), in the gas", "The ions of MoL (L neutral), in the gas", "The ions of Mo(CO)ₙ(PH3), in the gas"], "method": {"structure": "The lowest form found of the neutral, a septet, from starts that the learned potential OrbMol-v2 proposed. It was relaxed in ωB97X-D3(BJ), in PySCF.", "cross_section": "The binary-encounter-Bethe (BEB) model of Kim and Rudd (Phys. Rev. A 50, 3954), a formula with no fitted constant, on the binding and kinetic energies of Hartree–Fock orbitals from PySCF 2.15.1. Those are in def2-TZVP. The level with the largest share (97%) of the orbital that ωB97X-D3(BJ)'s ion lacks is moved to ωB97M-V's vertical ionisation energy, as is any that lies above that, and the others keep Hartree–Fock's energies, which are often too deep. The rates depend strongly on those levels, so they're rougher than the peak. It's the total over all the ions that a collision gives, but leaves out excitation followed by autoionisation. Orbitals of like energies are listed together. Atoms beyond Ne have that basis uncontracted, and SBKJC core potentials, after Huo and Kim (Chem. Phys. Lett. 319, 576). Ionisation from those cores is left out.", "on_G₀W₀'s_levels": "The same sum, on ωB97X-D3(BJ)'s orbitals in that basis, with their binding energies from PySCF's G₀W₀ (density-fitted, by analytic continuation), and with no level moved. Each estimates a band of the photoelectron spectrum, without spin–orbit coupling, though beyond about 20 eV a real band often breaks up into satellites. Levels that DFT puts deeper than 40 eV only keep DFT's energies, and are marked so. A level's make-up is Löwdin's, in the free atoms' orbitals. Each spin has levels of its own, which only roughly stand for the ion's multiplets.", "dipole_and_polarisability": "ωB97M-V without its VV10 term, in PySCF, with all electrons in x2c-TZVPPall and diffuse functions. The polarisability is the electronic part alone, from the dipole in small static fields."}, "checks_against_measurements": ["On 1 measured peak cross section of a transition metal's compound, BEB on Hartree–Fock's levels is off by 0.30 Å² (2.0%), but that is too few to judge. BEB on G₀W₀'s levels is off by 9.7%.", "The rates, and the cross sections away from the peak, aren't checked.", "On 23 measured first photoelectron bands of transition metals' compounds (mostly closed shells), G₀W₀ is off by a mean of 0.25 eV (2.6%) and at most 0.7 eV, which passes the limit of 5% that was set beforehand. Their deeper levels aren't checked.", "On 16 measured polarisabilities (of hydrides, halides, three metallocenes and OsO4), ωB97M-V is off by a mean of 0.31 Å³ (3.6%), which passes the limit of 6% that was set beforehand, as do its trends. It had no case like this one, so this counts as unchecked."], "doubts": ["Some of these results are doubtful; see the notes after them."], "vertical_ionisation_energy_eV": {"ωB97M-V": 5.51, "PBE0-D3(BJ)": 5.67, "r²SCAN-D4": 5.84, "B2GP-PLYP-D3(BJ)": 5.51, "CCSD(T)": 5.64}, "Hartree–Fock_orbitals_[binding_eV,kinetic_eV,electrons]": [[5.3, 10.9, 1, "moved to the ionisation energy"], [8.4, 41.9, 1], [9.3, 49.8, 4], [12.2, 16.0, 1], [13.1, 19.4, 1], [15.4, 16.6, 4], [24.4, 10.2, 2], [43.4, 50.9, 3], [51.7, 49.0, 3], [75.6, 33.0, 1], [81.8, 32.1, 1]], "BEB_cross_section_Å²": {"8 eV": 1.25, "10 eV": 2.3, "12 eV": 3.47, "15 eV": 5.07, "20 eV": 7.48, "30 eV": 10.1, "50 eV": 11.5, "70 eV": 11.4, "100 eV": 10.6, "200 eV": 7.94, "500 eV": 4.5, "1000 eV": 2.69}, "its_peak": {"eV": 56, "Å²": 11.6}, "BEB_rate_coefficient_for_Maxwellian_electrons_m³_per_s": {"kT = 2 eV": {"value": 2.9e-15, "with_the_methods'_highest_and_lowest_ionisation_energies": [2.4e-15, 2.9e-15]}, "kT = 3 eV": {"value": 1.1e-14, "with_the_methods'_highest_and_lowest_ionisation_energies": [9.5e-15, 1.1e-14]}, "kT = 5 eV": {"value": 3.8e-14, "with_the_methods'_highest_and_lowest_ionisation_energies": [3.5e-14, 3.8e-14]}, "kT = 10 eV": {"value": 1.2e-13, "with_the_methods'_highest_and_lowest_ionisation_energies": [1.2e-13, 1.2e-13]}}, "on_G₀W₀'s_levels": {"G₀W₀_levels_[binding_eV,kinetic_eV,electrons,make-up]": [[5.6, 14.3, 1, "70% Mo 5s"], [7.5, 41.0, 1, "75% Mo 4d"], [7.9, 49.1, 4, "98% Mo 4d"], [11.6, 16.1, 1, "71% P 3p"], [12.3, 18.0, 1, "64% P 3p"], [14.6, 16.6, 4, "50% H 1s, 46% P 3p"], [21.7, 10.2, 2, "58% P 3s, 38% H 1s"], [41.0, 50.6, 3, "100% Mo 4p", "DFT's"], [44.8, 49.7, 3, "100% Mo 4p", "DFT's"], [68.5, 33.2, 1, "100% Mo 4s", "DFT's"], [71.6, 32.9, 1, "100% Mo 4s", "DFT's"]], "BEB_cross_section_Å²": {"8 eV": 1.12, "10 eV": 2.72, "12 eV": 4.09, "15 eV": 6.0, "20 eV": 8.75, "30 eV": 11.7, "50 eV": 13.2, "70 eV": 13.0, "100 eV": 12.0, "200 eV": 8.97, "500 eV": 5.05, "1000 eV": 3.01}, "its_peak": {"eV": 54, "Å²": 13.3}, "BEB_rate_coefficient_for_Maxwellian_electrons_m³_per_s": {"kT = 2 eV": 3.1e-15, "kT = 3 eV": 1.2e-14, "kT = 5 eV": 4.4e-14, "kT = 10 eV": 1.4e-13}, "agreement": "Its first level, at 5.59 eV, is 2% above ωB97M-V's vertical ionisation energy. Its peak is 15% above that on Hartree–Fock's levels, and its rate at kT = 3 eV is 12% above theirs."}, "in_ωB97M-V": {"dipole_moment_D": 3.95, "mean_polarisability_Å³": 19.3}, "atoms_in_ωB97X-D3(BJ)_Å": "Mo 0.000 0.000 0.000; P -1.526 0.551 2.113; H -1.516 -0.283 3.251; H -2.930 0.620 1.987; H -1.375 1.767 2.813", "notes_on_the_results": {"doubts": ["One start of Mo(PH3) rearranged or fell apart, and ended 0.1 eV lower in the search's def2-SVP. The values are for the intact form."]}, "run_times": ["ωB97X-D3(BJ) relaxations of a neutral species, with its vibrations, and its single points in four functionals and with spin–orbit coupling, and its ions at that structure, its Hartree–Fock orbitals and its dipole in small fields, in PySCF (5 atoms): 451 s on 4 vCPUs (AMD EPYC).", "a repeat of a neutral's Hartree–Fock orbitals, in PySCF (5 atoms): 9 s on 16 vCPUs (AMD EPYC).", "ωB97X-D3(BJ) single points of a neutral and its cation, with the neutral's Hartree–Fock orbitals and G0W0 levels, in PySCF (5 atoms): 51 s on 4 vCPUs (Intel Xeon)."]}